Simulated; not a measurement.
{"formula": "La6Ti2O5S8", "space_group": "P2_1/m", "property": "band gap", "method": {"name": "HSE06, without phonons or spin–orbit coupling, but for the values that name the coupling", "program": "dft", "known_error": "In our tests on 25 oxides of early transition metals to which it gave 2 to 4 eV, HSE06 missed the measured gap, mostly an edge of absorption, by 0.4 eV on average, and was usually too wide."}, "values": {"band_gap_eV": 2.46, "gap_type": "direct", "valence_top_at": "Γ", "conduction_bottom_at": "Γ", "least_direct_gap_eV": 2.46, "band_gap_with_spin_orbit_eV": 2.44}, "structure": {"cell": {"a": 12.765, "b": 4.011, "c": 16.493, "beta": 97.1}, "sites": [["La", "2e", 0, 0.25, 0.1198], ["La", "2e", 0.0679, 0.25, 0.3828], ["La", "2e", 0.3958, 0.25, 0.3735], ["La", "2e", 0.6146, 0.25, 0.1026], ["La", "2e", 0.6804, 0.25, 0.8516], ["La", "2e", 0.7297, 0.25, 0.3975], ["Ti", "2e", 0.156, 0.25, 0.732], ["Ti", "2e", 0.442, 0.25, 0.7268], ["O", "2e", 0.2886, 0.25, 0.6927], ["O", "2e", 0.4541, 0.25, 0.8387], ["O", "2e", 0.5666, 0.25, 0.2817], ["O", "2e", 0.5836, 0.25, 0.7136], ["O", "2e", 0.8475, 0.25, 0.283], ["S", "2e", 0.0878, 0.25, 0.5681], ["S", "2e", 0.1969, 0.25, 0.8725], ["S", "2e", 0.2252, 0.25, 0.2312], ["S", "2e", 0.392, 0.25, 0.0348], ["S", "2e", 0.4308, 0.25, 0.5618], ["S", "2e", 0.7642, 0.25, 0.5761], ["S", "2e", 0.8872, 0.25, 0.9541], ["S", "2e", 0.9723, 0.25, 0.7452]], "relaxed_in": "r²SCAN", "starting_structure": "a calculated one from the Materials Project"}, "ground_state": {"method": "r²SCAN", "program": "dft", "energy_above_hull_meV_per_atom": 3, "band_gap_eV": 1.7, "magnetic_order": "none"}, "notes_on_the_results": {"notes": ["The gap with spin–orbit coupling is HSE06's, less the 0.02 eV that the coupling takes from the gap in r²SCAN on this structure."]}, "run_times": {"this_property": ["HSE06 single point with band energies (42 atoms, 15 k-points, bands at 7 k-points): 78 s on 32 vCPUs (AMD EPYC).", "r²SCAN+SOC single point with band energies (42 atoms, 12 k-points, with a search for the band edges over many further k-points): 90 s on 16 vCPUs (AMD EPYC).", "Together these used 66 vCPU-minutes.", "Of these, the runs added for a study of the band edges with spin–orbit coupling (methods run: r²SCAN+SOC) used 24 vCPU-minutes.", "A calculation may also rest on runs that weren't added for it."]}}